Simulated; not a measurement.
{"property": "adsorption energy", "adsorbate": "GeH4", "adsorbate_name": "germane", "adsorbate_formula": "H4Ge", "surface": "amorphous SiO₂ with 4.1 OH per nm²", "series": ["Adsorption of the hydrides of Ge, As, Se and Br on amorphous SiO₂ with 4.1 OH per nm², changing the element", "Adsorption of the compounds MH4 on amorphous SiO₂ with 4.1 OH per nm², changing the central atom M", "Adsorption of GeH4 on hydroxylated amorphous oxides, changing the oxide", "Adsorption of GeH4 on hydroxylated SiO₂, changing its form and face", "Adsorption of GeH4 on the metals, nitrides and oxides that meet in selective deposition, changing the surface", "Adsorption of GeH4 on amorphous SiO₂, changing how the surface is ended"], "definition": "The energy of the slab with one adsorbate, less those of the relaxed clean slab and the free adsorbate, so that a negative one means binding. It has no zero-point, thermal or spin–orbit term.", "method": "Plane-wave PAW DFT, with a dipole correction and Gaussian smearing of 0.01 eV, extrapolated to none. r²SCAN+rVV10 relaxed the slabs at a cutoff of 570 eV with the Γ point. rev-vdW-DF2, RPBE-D3, HSE06-D3 and ωB97M-V are self-consistent single points on those structures, at 510 eV (570 for ωB97M-V). D3 is the dftd3 library's, with zero damping for RPBE and Becke–Johnson damping for HSE06. The free adsorbate is in a box, at Γ. The DFT code's cutoffs are the middle of a smooth edge, and its single points have its search for lower electronic states. The slab's runs have no spin, and that with the adsorbate was tested for a magnetic state.", "slab": "The slab was cut from a glass that the learned potential PET-MAD-S 1.6 quenched from the melt, and that r²SCAN+rVV10 relaxed to zero stress. Its lower part is held, and the cut bonds there are capped with H or OH. That potential chose which silanols to condense, and annealed the top, and r²SCAN+rVV10 then chose among several forms. Its cell has 60 O, 29 Si and 12 H, and one adsorbate on one side, which is 0.69 per nm².", "search": "The learned potential PET-MAD with D3 proposed poses from 80 starts and 48 further moves. DFT took a few steps in 10 trials, and went on to relax 4. The search was for the whole molecule, and didn't look for its reactions, whose products may lie much lower. Starts were put in contact, so a barrier may lie between the gas and a structure here.", "known_errors": "Against 14 measured energies of small molecules on hydroxylated silica, r²SCAN+rVV10 failed our check. It missed them by 0.51 eV on average (95% of their mean), mostly binding too strongly, and changes between like cases by 0.30 eV (326%). The other methods' errors in the energies were 83% in rev-vdW-DF2, 78% in RPBE-D3, 101% in HSE06-D3 and 93% in ωB97M-V. All but one of those cases set a powder against the best site of a small patch of glass, which has deep hollows and strained Si. They leave out additions across a Si–O bond, by a rule made after the first results. On quartz, the one crystal, r²SCAN+rVV10's error was 5%. None of those adsorbates had Ge. In 76 adsorptions of molecules on silicon and, less often, its oxide and nitride, mostly weak ones, the mean differences from our values corrected to CCSD(T) were 8% (0.05 eV) for r²SCAN+rVV10, 10% for rev-vdW-DF2, 12% for ωB97M-V, 15% for RPBE-D3 and 17% for HSE06-D3. In 70 random cases, two searches that were at least as thorough as this one differed by over 0.05 eV in five (by up to 1.2 eV, or about 50%), and in a sixth only one of them found a minimum with the molecule whole. So a lower structure is missed in a few per cent or more. In 25 cases, 1.3 to 2 times the area moved the energy by 0.02 eV on average (1%), and 0.19 at most. In 27 cases on nine crystalline faces, a slab half as thick again moved it by 0.01 eV on average (1%) and 0.08 at most, but on rutile TiO₂(110) the thickness moved it by up to 0.3 eV (12%). ", "notes": ["This is one patch of 1.5 nm² of one glass, whose sites differ from each other and from other patches'. It has strained small rings, and hollows about 5 Å deep.", "The energies here count from a higher, metastable form."], "adsorption_energy_eV": {"r²SCAN+rVV10": -0.33, "rev-vdW-DF2": -0.3, "RPBE-D3": -0.32, "HSE06-D3": -0.42, "ωB97M-V": -0.37}, "agreement": "The 5 functionals agree on the sign. They span 0.12 eV, or 36% of r²SCAN+rVV10's value.", "in_r²SCAN+rVV10": {"geometry": {"about": "A bond here is a distance within 0.4 Å of the sum of two covalent radii, or 0.3 Å with H.", "binding": "No atom of it is within bonding distance of the surface, and it has no ordinary hydrogen bond.", "pair_that_comes_nearest_to_a_bond_ang": {"adsorbate Ge to surface O": 3.29}, "height_of_its_lowest_Ge_over_the_outermost_O_ang": -0.63, "its_most_changed_bonds_free_and_adsorbed_ang": {"Ge–H": [[1.519, 1.53], [1.519, 1.521], [1.519, 1.519], [1.52, 1.52]]}, "largest_move_in_the_slab_but_for_H_ang": {"O": 0.03}, "shortest_distance_to_its_periodic_images_ang": 9.76}, "parts_of_the_energy_eV": {"straining_the_slab": 0.0, "straining_the_adsorbate": 0.0, "joining_the_two_in_those_shapes": -0.33}, "rVV10's_term_within_the_whole_eV": -0.19, "bader_charges_e": {"net_on_the_adsorbate's_atoms": 0.02}, "dipole_of_the_free_adsorbate_debye": 0.0, "shift_of_the_vacuum_level_on_adsorption_eV": -0.01, "vibrations": {"about": "Harmonic and unscaled. The slab is fixed. Modes against the surface are rough, and those under 100 cm⁻¹ aren't listed.", "free_per_cm": [2177, 2176, 2176, 2163, 942, 941, 822, 820, 820], "adsorbed_per_cm": [2180, 2174, 2162, 2113, 936, 934, 823, 818, 813, 234, 188, 134], "change_of_zero_point_energy_on_adsorption_eV": 0.04}, "structure": {"about": "In Å, from the slab's nearest atom, with z along the outward normal.", "cell_ang": [[12.048, 0.0, 0.0], [-0.184, 12.041, 0.0], [0.0, 0.0, 28.0]], "adsorbate": ["Ge -3.26 2.07 -0.51", "H -4.60 1.34 -0.40", "H -2.76 1.93 -1.94", "H -2.28 1.43 0.45", "H -3.46 3.53 -0.16"], "nearest_atoms_of_the_slab": ["H 0.00 0.00 0.00", "O -3.39 3.33 -4.50", "O -5.56 3.49 -2.38", "O -5.25 5.81 -1.20", "O -0.40 3.70 -0.70", "H -7.69 1.03 -0.11", "O -0.22 -0.94 0.11", "O 0.83 1.40 -0.45", "H -0.49 4.64 -0.94", "O -5.83 0.87 -3.43", "O -1.12 4.30 -3.58", "O 0.42 2.35 -2.90", "Si -6.35 4.76 -1.71", "Si -2.57 4.70 -4.16", "Si -6.35 2.42 -3.34", "O -2.95 6.97 -1.13", "Si 0.72 2.75 -1.34", "O -3.56 5.55 -3.22", "Si -4.15 6.58 -2.12", "O -0.40 -0.94 -2.55", "O -8.45 1.61 -0.24", "O -7.36 4.05 -0.65", "Si 0.13 3.39 -4.11"]}}, "orbital_levels_from_the_vacuum_eV": {"about": "A thin slab's edges differ from a thick crystal's, and may be those of either face. An empty level within 1.2 eV of the vacuum is left out.", "r²SCAN+rVV10": {"clean_slab_over_the_whole_zone": {"highest_filled": -8.15, "lowest_empty": -1.94}, "free_adsorbate": {"highest_filled": -8.66}, "with_the_adsorbate_on_the_mesh": {"highest_filled": -8.12, "lowest_empty": -1.94, "shares_of_those_on_the_adsorbate": [0.11, 0.05]}}, "HSE06": {"clean_slab_over_the_whole_zone": {"highest_filled": -9.09, "lowest_empty": -1.75}, "free_adsorbate": {"highest_filled": -9.25}, "with_the_adsorbate_on_the_mesh": {"highest_filled": -8.9, "lowest_empty": -1.74, "shares_of_those_on_the_adsorbate": [0.7, 0.05]}}}, "runs_below": "They are those on the slab with its adsorbate, and any that ran out of memory. The references' had like inputs, and are left out with their warnings. The first steps were stopped after six on purpose, which the DFT code can call a failure.", "run_times": ["search for poses with the learned potential PET-MAD-S 1.6.0 and D3 (106 atoms): 1,869 s on 16 vCPUs (AMD EPYC).", "r²SCAN+rVV10 first steps from several poses in the DFT code, 3 runs (106 atoms): 144 to 365 s each on 8 vCPUs (AMD EPYC).", "r²SCAN+rVV10 relaxation, 4 runs (106 atoms): 179 to 347 s each on 8 vCPUs (AMD EPYC, Intel Xeon).", "r²SCAN+rVV10 forces at displaced structures, for vibrations, in the DFT code (106 atoms): 1,182 s on 8 vCPUs (AMD EPYC).", "r²SCAN+rVV10 single point, 2 runs (106 atoms): 147 to 164 s each on 8 vCPUs (AMD EPYC).", "rev-vdW-DF2 and RPBE single points (106 atoms): 44 s on 8 vCPUs (AMD EPYC).", "HSE06 single point (106 atoms): 18 s on one H200.", "ωB97M-V single point (106 atoms): 25 s on one H200."]}